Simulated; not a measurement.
{"formula": "SrGe2", "space_group": "R-3m", "property": "relaxed structure and formation energy", "method": {"name": "r²SCAN", "program": "dft", "known_error": "On alloys and other crystals with few anions or none in our tests, it missed measured formation enthalpies by 0.05 eV per atom and volumes by 1.5% on average. Its competing phases and elements may have used any of our builds. Put on one zero, their energies agreed within 0.13 meV per atom in nine of ten, but about one magnetic run in fifty ended in another state."}, "notes": ["A learned potential took the relaxation's first steps, and DFT finished it. No distortion of lower symmetry was looked for, except any that an order of spins or orbitals brings, so the crystal may be unstable against one.", "The hull is built from a list of measured and predicted phases of these elements, in the same method. Most of those were relaxed by a learned potential and then loosely by DFT, which in a few left the potential's cell as it was.", "The states at the Fermi level are averaged over about 0.1 eV.", "The formation energy is relative to fcc Sr (ferromagnetic in r²SCAN, unlike the real metal; the moments lower that metal by about 8 meV per Sr atom) and diamond Ge."], "values": {"formation_energy_eV_per_atom": -0.535, "energy_above_hull_meV_per_atom": 37, "cohesive_energy_eV_per_atom": 3.72, "band_gap_eV": 0.0, "states_at_fermi_level_per_eV_per_atom": 0.13, "unenhanced_sommerfeld_coefficient_mJ_per_K2_per_mol_of_atoms": 0.3, "density_g_per_cm3": 4.85, "volume_Å3_per_atom": 26.58, "magnetic_order": "none", "dimensions_of_bonding": 3, "is_polar": false, "nearest_neighbours_Å": {"Ge–Ge": 2.58, "Sr–Ge": 3.25}, "neighbours": {"Sr": "8 Ge (6 at 3.25 and 2 at 3.32 Å) and 6 Sr at 4.07 Å", "Ge": "3 Ge at 2.58 Å and 4 Sr (3 at 3.25 and 1 at 3.32 Å)"}, "lowest_mixture_of_other_formulas": [{"formula": "Sr3Ge5", "space_group": "P-62m", "share_of_atoms": 0.889, "formation_energy_eV_per_atom": -0.592, "structure_is_by_analogy": true}, {"formula": "Ge", "share_of_atoms": 0.111}], "energy_above_that_mixture_meV_per_atom": -9}, "measured": ["Measured on SrGe2 (P-3m1): volume 25.11 Å³/atom (diffraction)."], "structure": {"cell": {"a": 4.065, "c": 16.716}, "sites": [["Sr", "3a", 0, 0, 0], ["Ge", "6c", 0, 0, 0.1988]], "relaxed_in": "r²SCAN", "before_relaxation": {"source": "a calculated one from the Alexandria database", "space_group": "R-3m", "cell": {"a": 4.109, "c": 16.779}, "sites": [["Sr", "3a", 0, 0, 0], ["Ge", "6c", 0, 0, 0.1992]]}}, "notes_on_the_results": {"notes": ["The crystal lies 37 meV per atom above another structure of this formula, a measured one (COD 7221212) in space group P-3m1. That structure has a formation energy of −0.572 eV per atom and 25.3 Å³ per atom, and is listed with 3 atoms in its primitive cell. On its own mesh of k-points, that structure's gap is zero in r²SCAN.", "No moments survive from a start with parallel spins.", "Its electrons could fill whole bands, but these overlap the next by at least 0.74 eV."]}, "run_times": {"relaxation_and_ground_state": ["The learned potential PET-MAD, first guess at the structure, which DFT may not use (3 atoms): 10 s on 4 vCPUs (Intel Xeon).", "r²SCAN single point, 3 runs (3 atoms): from 5 s (500 k-points, light settings) to 11 s (196 k-points, spin-polarised) on 4 vCPUs (Intel Xeon), summing to 24 s.", "r²SCAN relaxation (3 atoms, 500 k-points, 4 steps): 14 s on 4 vCPUs (Intel Xeon).", "r²SCAN relaxation (3 atoms, 2,560 k-points, 7 steps): 10 s on 16 vCPUs (Intel Xeon).", "r²SCAN single point with band energies, 3 runs (3 atoms, 675 k-points): from 8 s (bands at 31 k-points) to 14 s (bands at 264 k-points) on 4 vCPUs (Intel Xeon), summing to 31 s.", "r²SCAN single point with band energies (3 atoms, 675 k-points, bands at 971 k-points): 6 s on 16 vCPUs (Intel Xeon).", "Together these used 9.5 vCPU-minutes."]}}